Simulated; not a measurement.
{"formula": "La5Ga2Te", "space_group": "I4/mcm", "property": "magnetic moments under pressure", "method": {"name": "r²SCAN, from cells of slightly less and more volume with the shape and atoms relaxed, at 0 K", "program": "dft", "known_error": "In our tests of r²SCAN on three strongly magnetic metals, the net moment's fall with pressure was within 12% of the measured one in two of them, but three times too small in YFe₂, and in 29 crystals whose d ln m/d ln V was 1 or more, another meta-GGA found no magnetic order in half, and typically differed by a factor of two in the rest."}, "notes": ["The values leave out spin–orbit coupling."], "caution": "Some of these results are doubtful; see the notes after them.", "values": {"log_moment_slope_with_log_volume": null, "hydrostatic_bulk_modulus_GPa": 41.3}, "structure": {"cell": {"a": 8.637, "c": 13.355}, "sites": [["La", "4c", 0, 0, 0], ["La", "16l", 0.151, 0.651, 0.1419], ["Ga", "8h", 0.349, 0.849, 0], ["Te", "4a", 0, 0, 0.25]], "relaxed_in": "r²SCAN", "starting_structure": "a calculated one from the Alexandria database"}, "ground_state": {"method": "r²SCAN", "program": "dft", "energy_above_hull_meV_per_atom": 36, "magnetic_order": "ferromagnetic"}, "notes_on_the_results": {"notes": ["With 2% less and more volume (steps of 0.02 in ln V), and the shape and atoms relaxed, in the same magnetic order, the pressure changes by +0.85 and −0.80 GPa, which is a bulk modulus of 41.3 GPa. Each 1% of volume changes a by 0.30% and c by 0.39%.", "The integral of the spin density's size, which is 0.19 μB per atom, changes by −12.92% when squeezed and by +6.17% when stretched. Those make no single slope, as where the spin state changes. The squeezed side alone gives a d ln m/d ln V of 6.46 and the stretched side 3.09, and neither counts as a result.", "The remaining notes are on the crystal's structure and ground state.", "DFT often gives a metal weak moments that the real one lacks, so this one's may not be real."]}, "run_times": {"this_property": ["r²SCAN relaxation in a fixed cell, 5 runs (16 atoms, 200 k-points, spin-polarised): from 29 s (1 step) to 3.1 min (3 steps) on 16 vCPUs, summing to 9.8 min."]}}